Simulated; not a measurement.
{"material": "amorphous Zr₅₁Si₂₉N₂₀", "family": "amorphous metals", "design": {"base": "Zr", "second": "Si", "second_percent": 29, "third": "N", "third_percent": 20, "fourth": null, "fourth_percent": 0}, "nominal_atomic_percent": {"N": 20.0, "Si": 29.0, "Zr": 51.0}, "method": "One cell of this glass, which learned potentials quenched from the melt and DFT then relaxed. One cell's values scatter about the glass's. Where there is nitrogen, springs keep its atoms from pairing while a cell is hot, so a real melt might lose that nitrogen as gas. So fast a quench leaves more disorder than a real glass has, and the composition may really crystallise or unmix. VASP then calculated the cells in r²SCAN at one k-point, without spin. A cell counts as relaxed if no force is over 0.15 eV/Å. For the moduli, our DFT code relaxed the atoms of this cell further, to a tolerance of 0.01 eV/Å, in r²SCAN at one k-point, at VASP's volume and with spin treated as in VASP. No atom moved by more than 0.04 Å. Our DFT code then relaxed the atoms again under each of six strains, at ±1%. A cell gives no moduli if an atom then moves by over 0.15 Å. One k-point is coarse for a metal, so a finer mesh could move the moduli either way. The moduli are Voigt's averages, an upper bound. Neighbours are counted within the mean of their solid-angle shells (but within 0.4 Å of the sum of their covalent radii for a pair with N), and their means are over the atoms. The mean bond length averages each kind of bond's median. The formation energy is from the elements' crystals and molecules, whose runs had their own cutoff and k-meshes, with no correction.", "check_against_measurements": {"summary": "Against measurements on amorphous metals, this method's mean error, and its root-mean-square error in a change, were: density 3% high and 9% (31 cases); Young's modulus 9% low and 17% (58 cases, and 2 with no value). Over amorphous materials of all sorts, they were 1% high and 2% for 50 bond lengths, and 1% high and 13% for 53 coordination numbers. No formation energy or thermal conductivity was compared. Magnetisations were compared almost only for alloys rich in Fe, Co and Ni. The spins start parallel, so a dilute alloy can keep a moment here and really be no ferromagnet, as Co₄₅Y₅₅ did, with 0.12 T. Moduli for which DFT relaxed the atoms under strain, as here, weren't compared with measurements. In those that were, a learned potential proposed how the atoms shift, which relaxes them less fully, and so gives stiffer values. So this record's method is probably further below measured moduli, on average, than that comparison shows.", "properties": {"density": {"bar": "missed, with an error in a change of 9%, against a bar of 5.5% and 80% for predicting no change", "least_change_taken_as_resolved": "10%"}, "Young's modulus": {"bar": "unchecked", "least_change_taken_as_resolved": "22%"}}}, "atoms_in_the_cell": {"N": 20, "Si": 29, "Zr": 51}, "density_g_per_cm3": 5.707, "youngs_modulus_gpa": 133.271, "mean_coordination": 10.24, "mean_bond_length_angstrom": 2.836, "formation_energy_ev_per_atom": -0.957, "bulk_modulus_gpa": 125.128, "shear_modulus_gpa": 50.387, "failures": [], "structure_from_the_learned_potential": {"cubic_cell_side_angstrom": 11.894, "positions_angstrom": {"N": [[1.626, 8.087, 10.148], [6.89, 1.134, 10.224], [6.715, 9.341, 0.059], [1.311, 11.176, 9.615], [0.388, 11.418, 0.366], [4.083, 9.834, 10.491], [9.692, 4.736, 8.531], [2.085, 10.798, 6.944], [11.711, 8.672, 0.737], [0.358, 5.252, 9.982], [7.993, 7.324, 2.261], [5.856, 6.887, 10.308], [9.092, 1.807, 8.037], [10.933, 2.876, 10.7], [0.059, 0.83, 4.36], [9.349, 9.896, 3.005], [6.495, 4.362, 8.046], [0.083, 1.338, 8.074], [1.473, 9.673, 4.108], [8.863, 1.015, 0.432]], "Si": [[11.76, 8.231, 8.256], [11.32, 7.157, 4.489], [3.217, 11.675, 2.322], [3.727, 1.494, 5.835], [7.185, 9.662, 6.769], [2.857, 5.475, 0.584], [3.437, 4.428, 10.275], [6.591, 1.325, 5.806], [7.826, 4.213, 11.478], [11.142, 5.22, 1.59], [5.437, 10.835, 3.303], [3.964, 4.355, 3.682], [5.098, 1.332, 7.683], [4.061, 8.116, 7.142], [10.291, 1.274, 3.573], [0.757, 3.509, 2.395], [6.134, 8.984, 4.715], [3.003, 2.07, 10.486], [2.744, 4.016, 7.478], [3.35, 7.537, 1.632], [9.862, 11.245, 9.915], [5.953, 3.936, 2.501], [0.782, 5.373, 6.092], [4.978, 0.433, 0.933], [9.87, 7.652, 10.824], [10.709, 8.776, 6.263], [8.026, 5.296, 5.034], [7.473, 7.304, 7.111], [9.457, 10.745, 6.448]], "Zr": [[8.371, 3.554, 7.25], [7.572, 11.164, 11.32], [11.107, 10.414, 4.182], [8.637, 7.989, 4.633], [5.49, 5.24, 0.058], [7.723, 5.793, 9.276], [4.706, 9.666, 0.742], [2.294, 0.949, 8.071], [5.019, 1.555, 3.588], [10.243, 7.834, 1.955], [10.091, 11.316, 1.195], [7.033, 2.062, 0.919], [11.672, 3.569, 8.448], [9.176, 8.991, 8.622], [7.446, 9.428, 2.159], [10.146, 2.653, 1.147], [0.693, 0.888, 2.134], [7.497, 7.411, 0.008], [5.916, 6.617, 3.239], [5.961, 8.922, 9.33], [10.57, 1.318, 6.363], [7.631, 0.152, 8.103], [3.4, 6.017, 5.655], [11.855, 10.932, 7.795], [0.671, 6.873, 11.667], [5.387, 3.754, 6.156], [4.988, 11.891, 9.972], [1.597, 5.998, 3.122], [1.471, 8.605, 6.006], [0.968, 3.747, 11.53], [4.68, 10.815, 6.397], [2.466, 11.539, 11.536], [8.366, 5.166, 2.133], [0.032, 9.682, 10.745], [1.906, 11.639, 4.922], [10.236, 5.017, 10.748], [3.673, 7.541, 10.8], [10.166, 6.254, 7.046], [0.067, 0.958, 10.397], [1.284, 9.687, 1.919], [10.651, 4.39, 4.304], [7.953, 11.412, 4.373], [2.622, 9.66, 8.863], [1.645, 6.283, 8.672], [8.946, 1.988, 10.184], [1.821, 3.072, 4.857], [7.999, 2.746, 4.081], [3.603, 8.873, 3.893], [3.455, 2.849, 1.29], [5.831, 3.001, 9.656], [4.894, 5.868, 8.469]]}}, "structure_relaxed_by_dft": {"cubic_cell_side_angstrom": 11.869, "positions_angstrom": {"N": [[1.51, 8.11, 10.076], [6.907, 1.106, 10.344], [6.659, 9.371, 11.865], [1.224, 11.23, 9.65], [0.349, 11.359, 0.409], [4.036, 9.863, 10.476], [9.68, 4.683, 8.529], [2.076, 10.841, 6.938], [11.787, 8.609, 0.75], [0.39, 5.164, 9.936], [7.98, 7.346, 2.236], [5.831, 6.868, 10.306], [9.026, 1.802, 7.936], [10.897, 2.895, 10.62], [0.165, 0.794, 4.379], [9.344, 9.787, 3.041], [6.436, 4.331, 8.059], [0.089, 1.367, 7.912], [1.491, 9.671, 4.102], [9.107, 1.021, 0.228]], "Si": [[11.766, 8.22, 8.262], [11.362, 7.15, 4.459], [3.171, 11.636, 2.288], [3.736, 1.51, 5.92], [7.132, 9.619, 6.763], [2.814, 5.425, 0.603], [3.434, 4.465, 10.294], [6.511, 1.35, 5.77], [7.787, 4.193, 11.509], [11.157, 5.241, 1.609], [5.368, 10.83, 3.303], [4.036, 4.341, 3.702], [5.075, 1.273, 7.762], [3.942, 8.091, 7.318], [10.345, 1.258, 3.588], [0.788, 3.513, 2.377], [6.1, 8.934, 4.708], [3.152, 2.114, 10.464], [2.679, 4.015, 7.4], [3.322, 7.5, 1.566], [9.829, 11.228, 9.621], [5.988, 3.854, 2.438], [0.835, 5.358, 6.044], [4.96, 0.438, 1.002], [9.786, 7.675, 10.791], [10.731, 8.726, 6.222], [8.034, 5.299, 5.016], [7.377, 7.196, 7.039], [9.411, 10.678, 6.388]], "Zr": [[8.301, 3.596, 7.192], [7.782, 11.045, 11.195], [11.126, 10.398, 4.186], [8.65, 8.044, 4.593], [5.432, 5.301, 0.087], [7.727, 5.757, 9.294], [4.64, 9.666, 0.724], [2.178, 1.022, 8.124], [4.926, 1.574, 3.638], [10.225, 7.825, 1.906], [9.977, 11.344, 1.458], [7.151, 1.853, 0.913], [11.618, 3.616, 8.441], [9.156, 8.914, 8.508], [7.399, 9.455, 2.125], [10.195, 2.683, 1.114], [0.708, 0.882, 2.137], [7.447, 7.407, 0.018], [5.952, 6.616, 3.2], [5.912, 8.885, 9.364], [10.401, 1.302, 6.379], [7.584, 0.133, 8.018], [3.466, 6.057, 5.652], [11.803, 10.894, 7.726], [0.684, 6.851, 11.618], [5.369, 3.758, 6.181], [5.044, 0.037, 10.083], [1.66, 5.974, 3.182], [1.503, 8.606, 6.0], [1.011, 3.641, 11.466], [4.711, 10.783, 6.357], [2.43, 11.611, 11.487], [8.381, 5.165, 2.148], [11.757, 9.691, 10.776], [1.992, 11.607, 4.908], [10.236, 5.049, 10.772], [3.593, 7.532, 10.717], [10.128, 6.206, 7.011], [11.731, 0.877, 10.567], [1.299, 9.663, 1.887], [10.652, 4.314, 4.314], [7.893, 11.394, 4.343], [2.53, 9.725, 8.883], [1.623, 6.292, 8.597], [8.92, 2.072, 10.079], [1.894, 3.062, 4.798], [8.044, 2.68, 3.99], [3.599, 8.821, 3.83], [3.416, 2.825, 1.357], [5.858, 3.0, 9.731], [4.883, 5.84, 8.491]]}}, "run_times": ["tight r²SCAN relaxation in our DFT code, 6 runs (100 atoms): 21 to 91 s each on 16 vCPUs (AMD EPYC).", "r²SCAN relaxations in our DFT code at a strain of each sign, 26 runs (100 atoms): 39 to 134 s each on 16 vCPUs (AMD EPYC, Intel Xeon)."]}